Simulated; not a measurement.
{"formula": "NiPd3Ga2", "space_group": "Ibam", "property": "Bader charges", "method": {"name": "r²SCAN, with Bader's analysis of the density", "program": "our DFT code", "known_error": "In our tests on over 100 crystals, our DFT code's and VASP's mean charges of an element differed by 0.01 e in the median, and by about 0.3 e at most, in perchlorates, where our DFT code's match a calculation with all the electrons."}, "notes": ["Sites are numbered by element in the order of the structure's list, and are given only where an element's atoms differ by 0.05 e or more.", "A Bader charge is not an oxidation state: in a salt it's usually smaller, and in an alloy it also counts how the atoms share the space.", "Our own script averages the atoms' charges, and gives any maximum of the density on a bond between two like atoms of a non-metal or metalloid to those atoms.", "Electrons between the atoms, as in an electride, count as an atom's unless the density has a maximum there."], "values": {"mean_charges_e": {"Ni": -0.1, "Pd": -0.33, "Ga": 0.55}, "charges_of_unlike_sites_e": {"Pd1": -0.38, "Pd2": -0.31}, "mean_basin_volumes_Å3": {"Ni": 11.9, "Pd": 16.8, "Ga": 11.8}}, "structure": {"cell": {"a": 5.127, "b": 12.992, "c": 5.162}, "sites": [["Ni", "4a", 0, 0, 0.25], ["Pd", "4b", 0.5, 0, 0.25], ["Pd", "8j", 0.2374, 0.3199, 0], ["Ga", "8j", 0.2271, 0.1298, 0]], "relaxed_in": "r²SCAN", "starting_structure": "a calculated one from the Alexandria database"}, "ground_state": {"method": "r²SCAN", "program": "our DFT code", "energy_above_hull_meV_per_atom": 90, "magnetic_order": "none"}, "run_times": {"this_property": ["Our DFT code, r²SCAN single point with Bader charges (12 atoms, 512 k-points): 47 s on 4 vCPUs (Intel Xeon)."]}}